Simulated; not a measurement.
{"formula": "MgGaAlTe4", "space_group": "I-4", "property": "infrared spectrum", "method": {"name": "r²SCAN+rVV10, from the harmonic vibrations at Γ and the Born charges, with the response to a field in r²SCAN", "program": "dft", "known_error": "In our tests of r²SCAN on 200 measured infrared and Raman lines of 41 crystals, half of the frequencies were within 1.6% and nine in ten within 7%, soft ones worst, but no intensity was compared with a measurement."}, "notes": ["By symmetry, the optical modes are 3A, seen in Raman spectra alone; and 5B + 5E, seen in both Raman and infrared spectra.", "Only a few kinds of bond are examined in naming a mode's motion, so it may also stretch others.", "The lines are at their harmonic, transverse frequencies. Stability away from Γ wasn't calculated. Intensities are areas, averaged over directions and for a mole of the formula as it's written. A relative one has the largest as 100, and is null where symmetry forbids the line. Brackets give the direction of the field that is absorbed. Only the main shares of the kinetic energy are given.", "The values leave out spin–orbit coupling.", "The remaining notes are on the crystal's structure and ground state.", "The gap in r²SCAN+rVV10 is typically 20 to 30% too narrow, by our tests.", "With spin–orbit coupling a gap in r²SCAN+rVV10 is usually too narrow, so it needn't be nearer the real one than the gap without."], "caution": "Some of these results are doubtful; see the notes after them.", "values": {"infrared_active_lines": 10, "strongest_line_cm-1": 317, "its_intensity_km_per_mol": 503, "total_intensity_km_per_mol": 1715, "highest_polar_longitudinal_frequency_cm-1": 332, "lines": [{"frequency_cm-1": 60, "symmetry": "E (⊥ c)", "relative_intensity": 2, "raman_active": true, "kinetic_energy": "Te 87%"}, {"frequency_cm-1": 80, "symmetry": "B (∥ c)", "relative_intensity": 0, "raman_active": true, "kinetic_energy": "Te 68%, Ga 20%"}, {"frequency_cm-1": 83, "symmetry": "E (⊥ c)", "relative_intensity": 1, "raman_active": true, "kinetic_energy": "Te 77%, Ga 15%"}, {"frequency_cm-1": 98, "symmetry": "B (∥ c)", "relative_intensity": 0, "raman_active": true, "kinetic_energy": "Te 91%"}, {"frequency_cm-1": 100, "symmetry": "A", "relative_intensity": null, "raman_active": true, "kinetic_energy": "Te 100%"}, {"frequency_cm-1": 128, "symmetry": "A", "relative_intensity": null, "raman_active": true, "kinetic_energy": "Te 100%"}, {"frequency_cm-1": 144, "symmetry": "A", "relative_intensity": null, "raman_active": true, "kinetic_energy": "Te 100%"}, {"frequency_cm-1": 196, "symmetry": "E (⊥ c)", "relative_intensity": 45, "raman_active": true, "kinetic_energy": "Ga 67%, Te 33%", "motion": "stretches Ga–Te"}, {"frequency_cm-1": 209, "symmetry": "B (∥ c)", "relative_intensity": 25, "raman_active": true, "kinetic_energy": "Ga 62%, Te 36%", "motion": "stretches Ga–Te"}, {"frequency_cm-1": 241, "symmetry": "E (⊥ c)", "relative_intensity": 81, "raman_active": true, "kinetic_energy": "Mg 87%"}, {"frequency_cm-1": 248, "symmetry": "B (∥ c)", "relative_intensity": 79, "raman_active": true, "kinetic_energy": "Mg 62%, Al 19%, Te 19%"}, {"frequency_cm-1": 282, "symmetry": "B (∥ c)", "relative_intensity": 7, "raman_active": true, "kinetic_energy": "Al 68%, Mg 21%", "motion": "stretches Al–Te"}, {"frequency_cm-1": 317, "symmetry": "E (⊥ c)", "relative_intensity": 100, "raman_active": true, "kinetic_energy": "Al 88%", "motion": "stretches Al–Te"}]}, "structure": {"cell": {"a": 6.186, "c": 11.712}, "sites": [["Mg", "2a", 0, 0, 0], ["Ga", "2b", 0, 0, 0.5], ["Al", "2c", 0, 0.5, 0.25], ["Te", "8g", 0.2284, 0.2477, 0.637]], "relaxed_in": "r²SCAN+rVV10", "starting_structure": "a calculated one, made by putting other elements into a structure from the Materials Project or the Crystallography Open Database and relaxing it with the learned potential PET-OMat"}, "ground_state": {"method": "r²SCAN+rVV10", "program": "dft", "energy_above_hull_meV_per_atom": 0, "magnetic_order": "none"}, "notes_on_the_results": {"notes": ["The second strongest line, at 241 cm⁻¹, is 81% as strong as the strongest, so a small error could make them change places.", "The Born charges, as means over directions and each element's atoms, are 2.03 for Mg, 2.52 for Ga, 2.37 for Al and −1.73 for Te. A line's dipole needn't follow from the mean Born charges, since their principal values run from −2.27 to −0.94 for Te."]}, "run_times": {"this_property": ["r²SCAN+rVV10 finite-difference Γ-point phonons with their ground state (7 atoms, 75 k-points): 45 s on 16 vCPUs (AMD EPYC).", "r²SCAN DFPT permittivity and Born charges with their ground state (7 atoms, 75 k-points, further k-points of its own for the field's response): 19 s on 16 vCPUs (AMD EPYC).", "Together these used 17 vCPU-minutes."]}}